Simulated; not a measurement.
{"formula": "Ca3LaAg2", "space_group": "Pmc2_1", "property": "electric field gradients and quadrupole couplings", "method": {"name": "r²SCAN", "program": "dft", "known_error": "In our tests on 74 crystals, none a known magnet or with a U, 83 quadrupole couplings lay typically 10% from the measured ones, but small ones can be far off, and in four salts with nearly degenerate d orbitals Fe's Mössbauer splittings were mostly 1.6 to 3 times too large."}, "notes": ["The gradients are for atoms at rest. Vzz is the tensor's principal value of largest size. A coupling is the size of eQVzz/h, for the isotope's tabulated quadrupole moment Q (Stone, IAEA, INDC(NDS)-0833, 2021). A site's number counts its element's sites in the structure's order.", "The gradients are those of the magnetic state, whose order, uneven filling of the orbitals or slight distortion can give a site a gradient or an asymmetry that the structure's symmetry forbids. Where it makes a site's atoms differ, the largest is given. An NQR line leaves out the hyperfine field of that order, which would split it."], "caution": "The crystal's structure or ground state is in some doubt; see the notes after the results.", "structure": {"cell": {"a": 4.989, "b": 9.767, "c": 7.555}, "sites": [["Ca", "2a", 0, 0.0776, 0], ["Ca", "2a", 0, 0.3174, 0.3774], ["Ca", "2b", 0.5, 0.1755, 0.6714], ["La", "2b", 0.5, 0.428, 0.0442], ["Ag", "2a", 0, 0.3666, 0.7819], ["Ag", "2b", 0.5, 0.1391, 0.2657]], "relaxed_in": "r²SCAN", "starting_structure": "a calculated one from the Alexandria database"}, "values": {"sites": {"Ca1": {"Vzz_1e21_V_per_m2": -0.45, "asymmetry": 0.11, "isotope": "43Ca", "quadrupole_coupling_size_MHz": 0.446, "highest_NQR_line_MHz": 0.095}, "Ca2": {"Vzz_1e21_V_per_m2": 1.32, "asymmetry": 0.67, "isotope": "43Ca", "quadrupole_coupling_size_MHz": 1.3, "highest_NQR_line_MHz": 0.265}, "Ca3": {"Vzz_1e21_V_per_m2": -1.2, "asymmetry": 0.37, "isotope": "43Ca", "quadrupole_coupling_size_MHz": 1.19, "highest_NQR_line_MHz": 0.251}, "La": {"Vzz_1e21_V_per_m2": 3.77, "asymmetry": 0.26, "Vzz_axis": "at 70° to its shortest bond (to Ag)", "isotope": "139La", "quadrupole_coupling_size_MHz": 18.8, "highest_NQR_line_MHz": 3.99}, "Ag1": {"Vzz_1e21_V_per_m2": 5.55, "asymmetry": 0.18}, "Ag2": {"Vzz_1e21_V_per_m2": -2.32, "asymmetry": 0.61}}}, "ground_state": {"method": "r²SCAN", "program": "dft", "energy_above_hull_meV_per_atom": 47, "magnetic_order": "ferromagnetic", "kind_of_order_is_decided_in_this_method": false}, "notes_on_the_results": {"notes": ["At Ca1, Ca2, Ca3, Ag1 and Ag2, a coarser mesh of k-points may change the gradient by up to a quarter, or by 0.04 × 10²¹ V/m² where it is small.", "The remaining notes are on the crystal's structure and ground state.", "The magnetic order is undecided, since the lowest states are too close to rank with confidence. DFT often gives a metal weak moments that the real one lacks, so this one's may not be real."]}, "run_times": {"this_property": ["r²SCAN single point with electric field gradients, 2 runs (12 atoms, spin-polarised): 2.2 min (240 k-points) and 24 min (540 k-points) on 16 vCPUs (AMD EPYC)."]}}